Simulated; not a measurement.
{"formula": "Mo3Co3N", "space_group": "Fd-3m", "property": "Bader charges", "method": {"name": "r²SCAN, with Bader's analysis of the density", "program": "our DFT code", "known_error": "In our tests on over 100 crystals, our DFT code's and VASP's mean charges of an element differed by 0.01 e in the median, and by about 0.3 e at most, in perchlorates, where our DFT code's match a calculation with all the electrons."}, "notes": ["Sites are numbered by element in the order of the structure's list, and are given only where an element's atoms differ by 0.05 e or more.", "A Bader charge is not an oxidation state: in a salt it's usually smaller, and in an alloy it also counts how the atoms share the space.", "Our own script averages the atoms' charges, and gives any maximum of the density on a bond between two like atoms of a non-metal or metalloid to those atoms.", "Electrons between the atoms, as in an electride, count as an atom's unless the density has a maximum there.", "The remaining notes are on the crystal's structure and ground state.", "r²SCAN can give a metal moments that are too large, or that the real one lacks, and can choose the wrong order.", "r²SCAN puts the magnetic metals Cr, Fe and Co too low in energy beside many of their compounds, so this crystal's energy above the hull may be too high."], "values": {"mean_charges_e": {"Mo": 0.75, "Co": -0.23, "N": -1.56}, "charges_of_unlike_sites_e": {"Co1": -0.15, "Co2": -0.27}, "mean_basin_volumes_Å3": {"Mo": 13.8, "Co": 11.2, "N": 8.6}}, "structure": {"origin_choice": 2, "cell": {"a": 11.014}, "sites": [["Mo", "48f", 0.429, 0.125, 0.125], ["Co", "16c", 0, 0, 0], ["Co", "32e", 0.2051, 0.2051, 0.2051], ["N", "16d", 0.5, 0.5, 0.5]], "relaxed_in": "r²SCAN", "starting_structure": "a calculated one from the Materials Project"}, "ground_state": {"method": "r²SCAN", "program": "our DFT code", "energy_above_hull_meV_per_atom": 12, "magnetic_order": "ferromagnetic"}, "run_times": {"this_property": ["Our DFT code, r²SCAN single point with Bader charges (28 atoms, 7×7×7 k-mesh, spin-polarised): 79 s on 16 vCPUs (AMD EPYC)."]}}